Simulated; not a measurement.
{"formula": "SrSnTa2O7", "space_group": "I-4m2", "property": "Raman spectrum", "method": {"name": "harmonic modes at Γ, from force constants, Born charges and Raman tensors by perturbation theory in r²SCAN, with Placzek's formula for a powder's areas at 532 nm and 300 K, off resonance", "program": "The DFT code, with our own scripts for the modes, their symmetries and their areas", "known_error": "In our tests on 40 insulators, half of 110 measured Raman lines were met within 1.4%, and nine in ten within 7%; none of those crystals had an imaginary mode at Γ."}, "notes": ["Strongest means of largest area. Widths aren't calculated, and a narrow line may stand taller.", "A mode whose frequency is imaginary or zero has no Raman strength.", "Only a few kinds of bond are examined in naming a mode's motion, so it may also stretch others.", "A negative frequency is an imaginary one.", "Stability away from Γ wasn't calculated.", "The values leave out spin–orbit coupling."], "caution": "Some of these results are doubtful; see the notes after them.", "structure": {"cell": {"a": 3.952, "c": 20.946}, "sites": [["Sr", "2a", 0, 0, 0], ["Sn", "2c", 0, 0.5, 0.25], ["Ta", "4e", 0, 0, 0.4007], ["O", "2b", 0, 0, 0.5], ["O", "4e", 0, 0, 0.3099], ["O", "4f", 0, 0.5, 0.0915], ["O", "4f", 0, 0.5, 0.5879]], "relaxed_in": "r²SCAN", "starting_structure": "a calculated one from the Alexandria database"}, "values": {"lines_allowed_by_symmetry": 20, "strongest_line_cm-1": null, "strongest_line_percent_of_area": null, "strongest_line_efficiency_1e-9_per_cm_per_sr": null, "total_efficiency_1e-9_per_cm_per_sr": null, "lines": [{"frequency_cm-1": -63, "symmetry": "E", "area_percent_of_strongest": null, "kinetic_energy_and_motion": "O 86%"}, {"frequency_cm-1": 56, "symmetry": "E", "area_percent_of_strongest": null, "kinetic_energy_and_motion": "Sn 49%, Ta 45%"}, {"frequency_cm-1": 83, "symmetry": "E", "area_percent_of_strongest": null, "kinetic_energy_and_motion": "Ta 63%, Sn 18%, O 16%"}, {"frequency_cm-1": 104, "symmetry": "B2", "area_percent_of_strongest": null, "kinetic_energy_and_motion": "Sn 69%, O 22%"}, {"frequency_cm-1": 124, "symmetry": "E", "area_percent_of_strongest": null, "kinetic_energy_and_motion": "Sr 80%, Ta 19%"}, {"frequency_cm-1": 136, "symmetry": "E", "area_percent_of_strongest": null, "kinetic_energy_and_motion": "O 84%"}, {"frequency_cm-1": 145, "symmetry": "A1", "area_percent_of_strongest": null, "kinetic_energy_and_motion": "Ta 80%, O 20%"}, {"frequency_cm-1": 162, "symmetry": "B2", "area_percent_of_strongest": null, "kinetic_energy_and_motion": "Sr 77%, Ta 17%"}, {"frequency_cm-1": 194, "symmetry": "E", "area_percent_of_strongest": null, "kinetic_energy_and_motion": "O 98%"}, {"frequency_cm-1": 225, "symmetry": "E", "area_percent_of_strongest": null, "kinetic_energy_and_motion": "O 98%"}, {"frequency_cm-1": 257, "symmetry": "A1", "area_percent_of_strongest": null, "kinetic_energy_and_motion": "O 99%"}, {"frequency_cm-1": 268, "symmetry": "B2", "area_percent_of_strongest": null, "kinetic_energy_and_motion": "O 80%"}, {"frequency_cm-1": 299, "symmetry": "E", "area_percent_of_strongest": null, "kinetic_energy_and_motion": "O 100%"}, {"frequency_cm-1": 305, "symmetry": "B2", "area_percent_of_strongest": null, "kinetic_energy_and_motion": "O 79%, Ta 15%"}, {"frequency_cm-1": 426, "symmetry": "A1", "area_percent_of_strongest": null, "kinetic_energy_and_motion": "O 88%"}, {"frequency_cm-1": 522, "symmetry": "B2", "area_percent_of_strongest": null, "kinetic_energy_and_motion": "O 99%; stretches Ta–O"}, {"frequency_cm-1": 559, "symmetry": "E", "area_percent_of_strongest": null, "kinetic_energy_and_motion": "O 100%; stretches Ta–O"}, {"frequency_cm-1": 582, "symmetry": "E", "area_percent_of_strongest": null, "kinetic_energy_and_motion": "O 100%; stretches Ta–O"}, {"frequency_cm-1": 746, "symmetry": "A1", "area_percent_of_strongest": null, "kinetic_energy_and_motion": "O 93%; stretches Ta–O"}, {"frequency_cm-1": 753, "symmetry": "B2", "area_percent_of_strongest": null, "kinetic_energy_and_motion": "O 99%; stretches Ta–O"}], "optical_modes_by_where_symmetry_allows_them": {"Raman": "4A1", "Raman and infrared": "6B2 + 10E"}, "mean_electronic_permittivity": 5.05}, "ground_state": {"method": "r²SCAN", "program": "dft", "energy_above_hull_meV_per_atom": 126, "magnetic_order": "none"}, "notes_on_the_results": {"notes": ["By the unsettled areas, the line of largest area above 50 cm⁻¹, at 83 cm⁻¹ and of symmetry E, has an efficiency of 861 × 10⁻⁹ per cm and steradian, and 36% of the area of all the transverse lines above 50 cm⁻¹. Together, they have 2389 × 10⁻⁹ per cm and steradian.", "The line at 746 cm⁻¹ is 82% as strong as the strongest, so a small error could make them change places.", "No strongest line or area counts as a value, since the structure is unstable as calculated.", "For the three strongest lines by the unsettled areas, the sites with at least 15% of the kinetic energy are: Ta (63%), Sn (18%) and O2 (15%) in the E line at 83 cm⁻¹; O2 (93%) in the A1 line at 746 cm⁻¹; Sn (49%) and Ta (45%) in the E line at 56 cm⁻¹. An element's sites are numbered in the structure's order.", "With a least direct gap of only 2.25 eV in r²SCAN, the Raman strengths are rough, and in our test a gap of 1.2 eV gave ZnO the wrong strongest line. They grow fast as a gap narrows, so any error in the gap shows in them, and a laser of 2.33 eV that is near the real gap, or above it, gives other strengths, by resonance.", "An imaginary frequency means that in r²SCAN the crystal would distort along that vibration. Moving the atoms along the vibration at 63i cm⁻¹ would lower the space group to Cm or C2, or further, depending on how its components are combined.", "Polar modes are given at their transverse frequencies, with only the Raman area that is scattered within about 15 cm⁻¹ of those. Their longitudinal and oblique waves scatter at other frequencies, up to 771 cm⁻¹, and are left out of the lines, the total and the shares.", "The remaining notes are on the crystal's structure and ground state.", "At its size, the gap in r²SCAN is typically 20 to 40% too narrow, by our tests, and can be under half the real one."]}, "run_times": {"this_property": ["r²SCAN DFPT Γ-point phonons, permittivity and Born charges with their ground state (11 atoms, 100 k-points, further k-points of its own for the field's response): 43 s on 16 vCPUs (Intel Xeon).", "r²SCAN DFPT Raman tensors and χ⁽²⁾ with their ground state (11 atoms, 64 k-points, 432-point k-mesh for the density and further k-points of its own for the field's response): 2.4 min on 16 vCPUs (Intel Xeon).", "Together these used 49 vCPU-minutes."]}}